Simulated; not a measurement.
{"formula": "Pd4InAl3", "space_group": "R3", "property": "plasma frequency and Fermi velocity", "method": {"name": "r²SCAN", "program": "The DFT code and BoltzTraP2 26.3.1", "known_error": "In our tests on 28 metals, its plasma frequencies missed the measured ones by 13% in the median and were mostly too high, most of all in the magnets Fe and FeSn, at 1.7 and 2.6 times the measured."}, "notes": ["BoltzTraP2 interpolated the bands from 742 irreducible k-points. The sums over the Fermi surface are at 300 K, without spin–orbit coupling. The plasma frequency is Drude's, unscreened. All electrons are taken to have one mean free path λ, which isn't calculated. Correlations that make electrons heavier are left out."], "structure": {"cell": {"a": 6.976, "c": 8.721}, "sites": [["Pd", "3a", 0, 0, 0], ["Pd", "9b", 0.0187, 0.7596, 0.4573], ["In", "3a", 0, 0, 0.6918], ["Al", "9b", 0.1082, 0.3987, 0.8972]], "relaxed_in": "r²SCAN", "starting_structure": "a calculated one from the Open Quantum Materials Database"}, "values": {"plasma_frequency_eV": 4.42, "rms_fermi_velocity_1e5_m_per_s": 6.5, "resistivity_times_mean_free_path_1e-16_ohm_m2": 17.2}, "ground_state": {"method": "r²SCAN", "program": "dft", "energy_above_hull_meV_per_atom": 44, "magnetic_order": "none"}, "notes_on_the_results": {"notes": ["On their own k-mesh, these sums have 0.27 states per eV and atom at the Fermi level.", "The resistivity times λ is 17.1 × 10⁻¹⁶ Ω m² in the ab plane and 17.5 along c, with a harmonic mean of 17.2."]}, "run_times": {"this_property": ["r²SCAN single point with band energies (8 atoms, 432 k-points, bands at 112 k-points): 22 s on 4 vCPUs (AMD EPYC).", "r²SCAN single point with band energies, 4 runs (8 atoms, 432 k-points): from 15 s (bands at 320 k-points) to 17 s (bands at 742 k-points) on 16 vCPUs (AMD EPYC), summing to 64 s.", "BoltzTraP2, band interpolation and Boltzmann transport, 3 runs (8 atoms, 4 bands): from 5 s (342 irreducible k-points) to 7 s (742 irreducible k-points) on 4 vCPUs (AMD EPYC), summing to 18 s.", "Together these used 20 vCPU-minutes."]}}